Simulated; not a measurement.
{"molecule": "PtOBr2", "what": "How dibromooxoplatinum ionises, takes up an electron and breaks into ions, in the gas", "formula": "Br2OPt", "about": "Each species is calculated as one molecule in vacuum, in its lowest form found. Molecules are chosen to fill series, and some have never been made.", "series": ["The ions of MOBr2, in the gas", "The ions of Pt(O)X2, in the gas", "The ions of PtOBrₙ, in the gas", "Ions by the loss of O from MOBr2, in the gas", "Ions by the loss of O from Pt(O)X2, in the gas", "Ions by the loss of O from PtOBrₙ, in the gas", "Ions by the loss of Br from MOBr2, in the gas", "Ions by the loss of X from Pt(O)X2, in the gas"], "method": {"program": "PySCF 2.15.1, with density fitting. Our own code converges most of its orbitals, by direct minimisation, moves the atoms, and does some of its sums in a faster order.", "structures": "Relaxed in ωB97X-D3(BJ) and def2-TZVP (def2-SVP on C and H past 12 atoms), with core potentials beyond Kr, and with diffuse s and p functions for an anion. Differences of its forces gave the harmonic vibrations. Hirshfeld's charges and spins rest on spherical, spin-restricted Hartree–Fock atoms in their ground configurations, with fractional fillings.", "search": "A neutral's shapes, conformers and spins were searched with the learned potential OrbMol-v2, and then with DFT. Each ion was relaxed in its likely spins, first in def2-SVP, from the neutral's structure, from forms that the potential proposed and, with up to 8 atoms, from stretched and bent ones. It's the lowest form that any start reached, even if its bonds changed. Other isomers weren't searched for, and may lie lower.", "energies": "Differences of single points on those structures, with all electrons and scalar relativity (X2C), in x2c-TZVPPall with diffuse s, p and d functions (on H, x2c-TZVPall with a diffuse s). Each electronic state is the lowest found in ωB97X-D3(BJ), and the other methods start from it. Open shells are unrestricted, and so is a singlet where that was found to lower it. The main method is ωB97M-V, whose VV10 term is added after convergence, and B2GP-PLYP is a double hybrid. Each species has the spin that is lowest in ωB97M-V, unless all three other functionals put another lower. PBE0, and r²SCAN more so, tend to spread a hole or an extra electron too widely, which makes such ions too stable. An anion counts only if it holds its electron, in ωB97M-V and at its own structure, since the energy of one that doesn't depends on the basis.", "CCSD(T)": "On BHandHLYP's determinant of the same state, in x2c-QZVPPall with diffuse s to f functions (on H, x2c-TZVPPall with diffuse s and p). The empty orbitals are cut to the natural ones with fillings over about 10⁻⁴, and MP2 adds the rest. The valence is correlated, with the outer core of groups 1 to 12 and the filled d shell of groups 13 and 14. It isn't extrapolated to a complete basis.", "shared_terms": "Every method's value includes the same spin–orbit shift, from two-component X2C with Boettger's screening, in a split-valence basis, with 30% exact and 70% non-collinear Slater exchange, whose spin part is scaled where a transition metal's spin would otherwise change. In tests that scaling itself lowered a state by up to 0.14 eV (2% of an ionisation energy), and which states had it isn't recorded. The shift can also miss much of a degenerate level's lowering, which matters most in small radicals of heavy metals. Adiabatic values and thresholds are for 0 K, with the same unscaled zero-point energies. Vertical ones have none. An affinity is positive where the anion lies below the neutral.", "neutrals_whose_search_was_refined_in_PBE0-D3(BJ)_in_dft": ["PtBr2"]}, "checks_against_measurements": ["On 24 measured vertical ionisation energies of transition metals' compounds (d⁰ and d¹⁰ halides and oxides, metallocenes and two carbonyls), ωB97M-V is off by a mean of 0.22 eV (2.3%), which passes the limit of 5% that was set beforehand, as do its trends. It had no case like this one, so this counts as unchecked.", "On 23 measured adiabatic ionisation energies of transition metals' compounds (small oxides, carbonyls, Cp compounds and three monofluorides), ωB97M-V is off by a mean of 0.22 eV (2.9%), which passes the limit of 5% that was set beforehand, as do its trends. It had no case like this one, so this counts as unchecked.", "On 36 measured adiabatic electron affinities of transition metals' compounds (mostly oxides and carbonyls, with only two halides), ωB97M-V is off by a mean of 0.20 eV (9.8%), which passes the limit of 12% that was set beforehand, as do its trends. It had no case like this one, so this counts as unchecked.", "On 14 measured vertical detachment energies (two thirds of them of metal halides' closed-shell anions), ωB97M-V is off by a mean of 0.13 eV (2.7%), but that is too few to judge. It gave no value for 1 more. Its mean signed error is -2.0%, and its largest is 0.22 eV. Its differences between related molecules are 17% off, and 5 of the 5 that are clearly not zero have the right sign. The other methods' mean errors are PBE0-D3(BJ) 11.1% on 14, r²SCAN-D4 15.0% on 14, B2GP-PLYP-D3(BJ) 5.4% on 14, CCSD(T) 1.2% on 14.", "On 16 measured thresholds of dissociative ionisation (of halomethanes, three hydrides and three carbonyls), ωB97M-V is off by a mean of 0.25 eV (2.1%), which passes the limit of 3% that was set beforehand, as do its trends. It had no case like this one, so this counts as unchecked.", "Vertical affinities and the other thresholds have no check of their own."], "check_of_the_search": "120 of these molecules, of up to 25 atoms, were drawn at random and calculated again from other starts, with twice the search. Of 63 main-group ones, 59 kept their ionisation energies and adiabatic affinity within 0.05 eV (about 0.5% of an ionisation energy), and in 1 a value changed by over 0.2 eV or only one search found the ion. Of 57 with a transition metal, 54 kept their ionisation energies and adiabatic affinity within 0.05 eV (about 0.5% of an ionisation energy), and in none a value changed by over 0.2 eV or only one search found the ion.", "check_in_a_second_code": "Psi4 1.11 repeated ωB97M-V's single points for 56 small molecules drawn at random, from its own first guess and with no search for the electronic state. Of 99 adiabatic ionisation energies and affinities, 88 agree within 0.02 eV (about 0.2% of an ionisation energy, or 1% of an affinity), and 9 differ by over 0.1 eV. In 8 of those Psi4's total energies are the higher, as they would be if it stopped in a higher state. The median difference is 0.3 meV. ", "doubts": ["Some of these results are doubtful; see the notes after them."], "ionisation": {"vertical_ionisation_energy": {"eV": {"ωB97M-V": 10.17, "PBE0-D3(BJ)": 9.91, "r²SCAN-D4": 9.66, "B2GP-PLYP-D3(BJ)": 10.11, "CCSD(T)": 9.92}, "agreement": "They agree on its sign, and span 0.51 eV (5% of ωB97M-V's)."}, "adiabatic_ionisation_energy": {"eV": {"ωB97M-V": 9.61, "PBE0-D3(BJ)": 9.36, "r²SCAN-D4": 9.15, "B2GP-PLYP-D3(BJ)": 9.3, "CCSD(T)": 9.31}, "agreement": "They agree on its sign, and span 0.46 eV (5% of ωB97M-V's).", "of_which_eV": {"zero-point": 0.02, "spin–orbit": -0.01}}, "the_ion's_relaxation_from_the_neutral's_structure_in_ωB97M-V_eV": -0.56, "the_orbital_that_is_emptied_in_ωB97M-V": {"percent_on": {"Br 4p": 64, "Pt 5d": 27, "O 2p": 8}, "rms_radius_Å": 2.2, "without_that_electron_it_is_a": "doublet"}}, "attachment": {"vertical_electron_affinity": {"eV": {"ωB97M-V": 3.69, "PBE0-D3(BJ)": 3.45, "r²SCAN-D4": 3.21, "B2GP-PLYP-D3(BJ)": 3.44, "CCSD(T)": 3.61}, "agreement": "They agree on its sign, and span 0.48 eV (13% of ωB97M-V's).", "of_which_eV": {"spin–orbit": 0.12}}, "adiabatic_electron_affinity": {"eV": {"ωB97M-V": 3.9, "PBE0-D3(BJ)": 3.63, "r²SCAN-D4": 3.41, "B2GP-PLYP-D3(BJ)": 3.53, "CCSD(T)": 3.83}, "agreement": "They agree on its sign, and span 0.49 eV (13% of ωB97M-V's).", "of_which_eV": {"zero-point": 0.01, "spin–orbit": 0.13}}, "anion's_vertical_detachment_energy": {"eV": {"ωB97M-V": 4.14, "PBE0-D3(BJ)": 3.87, "r²SCAN-D4": 3.61, "B2GP-PLYP-D3(BJ)": 3.83, "CCSD(T)": 4.01}, "agreement": "They agree on its sign, and span 0.53 eV (13% of ωB97M-V's).", "of_which_eV": {"spin–orbit": 0.14}}, "the_ion's_relaxation_from_the_neutral's_structure_in_ωB97M-V_eV": -0.18, "the_extra_electron's_orbital_in_the_relaxed_anion_in_ωB97M-V": {"percent_on": {"O 2p": 62, "Pt 5d": 34}, "rms_radius_Å": 1.4, "without_that_electron_it_is_a": "triplet"}}, "breaking": {"a_threshold_is": "The least energy that an electron has to bring, for two parts at rest in their lowest forms. An ion can appear later than that, since no barrier or rate of breaking is calculated, and attachment happens only at the molecule's resonances, which aren't calculated either. A negative threshold means that the step gives out energy. To break a bond into neutrals or an ion pair, an electron usually has to excite the molecule first, which can take several eV more than the energy given. Only the breaks that are listed were calculated, and another, such as one within a ligand or the loss of H2 or HX, may need less.", "breaks": [{"parts": [{"species": "PtBr2", "name": "platinum dibromide", "spins": {"PtBr2": "triplet", "PtBr2⁺": "doublet", "PtBr2⁻": "doublet"}, "in_ωB97M-V_eV": {"adiabatic ionisation energy": 10.1, "adiabatic electron affinity": 3.68}}, {"species": "O", "name": "oxygen atom", "spins": {"O": "triplet", "O⁺": "quartet", "O⁻": "doublet"}, "in_ωB97M-V_eV": {"adiabatic ionisation energy": 13.79, "adiabatic electron affinity": 1.47}}], "thresholds": [{"bond dissociation energy at 0 K": "PtOBr2 → PtBr2 + O", "eV": {"ωB97M-V": 2.39, "PBE0-D3(BJ)": 2.56, "r²SCAN-D4": 2.99, "B2GP-PLYP-D3(BJ)": 2.64, "CCSD(T)": 2.52}, "agreement": "They agree on its sign, and span 0.60 eV (25% of ωB97M-V's).", "of_which_eV": {"zero-point": -0.06, "spin–orbit": -0.13}}, {"dissociative ionisation": "e⁻ + PtOBr2 → PtBr2⁺ + O + 2 e⁻", "eV": {"ωB97M-V": 12.49, "PBE0-D3(BJ)": 12.58, "r²SCAN-D4": 13.01, "B2GP-PLYP-D3(BJ)": 12.52, "CCSD(T)": 12.57}, "agreement": "They agree on its sign, and span 0.52 eV (4% of ωB97M-V's).", "of_which_eV": {"zero-point": -0.06, "spin–orbit": -0.13}, "dissociation_energy_of_PtOBr2⁺_into_these_in_ωB97M-V_eV": 2.87}, {"dissociative ionisation": "e⁻ + PtOBr2 → PtBr2 + O⁺ + 2 e⁻", "eV": {"ωB97M-V": 16.17, "PBE0-D3(BJ)": 16.39, "r²SCAN-D4": 16.67, "B2GP-PLYP-D3(BJ)": 16.29, "CCSD(T)": 16.02}, "agreement": "They agree on its sign, and span 0.65 eV (4% of ωB97M-V's).", "of_which_eV": {"zero-point": -0.06, "spin–orbit": -0.13}, "dissociation_energy_of_PtOBr2⁺_into_these_in_ωB97M-V_eV": 6.56}, {"dissociative attachment": "e⁻ + PtOBr2 → PtBr2⁻ + O", "eV": {"ωB97M-V": -1.29, "PBE0-D3(BJ)": -0.86, "r²SCAN-D4": -0.25, "B2GP-PLYP-D3(BJ)": -0.93, "CCSD(T)": -1.1}, "agreement": "They agree on its sign, and span 1.04 eV (81% of ωB97M-V's).", "of_which_eV": {"zero-point": -0.07, "spin–orbit": -0.18}, "dissociation_energy_of_PtOBr2⁻_into_these_in_ωB97M-V_eV": 2.61}, {"dissociative attachment": "e⁻ + PtOBr2 → PtBr2 + O⁻", "eV": {"ωB97M-V": 0.92, "PBE0-D3(BJ)": 1.19, "r²SCAN-D4": 1.5, "B2GP-PLYP-D3(BJ)": 1.27, "CCSD(T)": 1.13}, "agreement": "They agree on its sign, and span 0.58 eV (63% of ωB97M-V's).", "of_which_eV": {"zero-point": -0.06, "spin–orbit": -0.13}, "dissociation_energy_of_PtOBr2⁻_into_these_in_ωB97M-V_eV": 4.81}, {"ion pair": "e⁻ + PtOBr2 → PtBr2⁺ + O⁻ + e⁻", "eV": {"ωB97M-V": 11.02, "PBE0-D3(BJ)": 11.21, "r²SCAN-D4": 11.52, "B2GP-PLYP-D3(BJ)": 11.14, "CCSD(T)": 11.18}, "agreement": "They agree on its sign, and span 0.50 eV (5% of ωB97M-V's).", "of_which_eV": {"zero-point": -0.06, "spin–orbit": -0.13}}]}, {"parts": [{"species": "PtOBr", "name": "bromooxoplatinum", "spins": {"PtOBr": "doublet", "PtOBr⁺": "triplet", "PtOBr⁻": "triplet"}, "in_ωB97M-V_eV": {"adiabatic ionisation energy": 10.21, "adiabatic electron affinity": 3.58}}, {"species": "Br", "name": "bromine atom", "spins": {"Br": "doublet", "Br⁺": "triplet", "Br⁻": "singlet"}, "in_ωB97M-V_eV": {"adiabatic ionisation energy": 11.71, "adiabatic electron affinity": 3.23}}], "thresholds": [{"bond dissociation energy at 0 K": "PtOBr2 → PtOBr + Br", "eV": {"ωB97M-V": 1.62, "PBE0-D3(BJ)": 1.87, "r²SCAN-D4": 2.0, "B2GP-PLYP-D3(BJ)": 1.88, "CCSD(T)": 1.62}, "agreement": "They agree on its sign, and span 0.38 eV (23% of ωB97M-V's).", "of_which_eV": {"zero-point": -0.03, "spin–orbit": -0.3}}, {"dissociative ionisation": "e⁻ + PtOBr2 → PtOBr⁺ + Br + 2 e⁻", "eV": {"ωB97M-V": 11.83, "PBE0-D3(BJ)": 11.97, "r²SCAN-D4": 12.08, "B2GP-PLYP-D3(BJ)": 11.95, "CCSD(T)": 11.84}, "agreement": "They agree on its sign, and span 0.25 eV (2% of ωB97M-V's).", "of_which_eV": {"zero-point": -0.02, "spin–orbit": -0.21}, "dissociation_energy_of_PtOBr2⁺_into_these_in_ωB97M-V_eV": 2.22}, {"dissociative ionisation": "e⁻ + PtOBr2 → PtOBr + Br⁺ + 2 e⁻", "eV": {"ωB97M-V": 13.33, "PBE0-D3(BJ)": 13.62, "r²SCAN-D4": 13.81, "B2GP-PLYP-D3(BJ)": 13.55, "CCSD(T)": 13.29}, "agreement": "They agree on its sign, and span 0.52 eV (4% of ωB97M-V's).", "of_which_eV": {"zero-point": -0.03, "spin–orbit": -0.35}, "dissociation_energy_of_PtOBr2⁺_into_these_in_ωB97M-V_eV": 3.71}, {"dissociative attachment": "e⁻ + PtOBr2 → PtOBr⁻ + Br", "eV": {"ωB97M-V": -1.96, "PBE0-D3(BJ)": -1.6, "r²SCAN-D4": -1.38, "B2GP-PLYP-D3(BJ)": -1.86, "CCSD(T)": -1.92}, "agreement": "They agree on its sign, and span 0.58 eV (30% of ωB97M-V's).", "of_which_eV": {"zero-point": -0.02, "spin–orbit": -0.11}, "dissociation_energy_of_PtOBr2⁻_into_these_in_ωB97M-V_eV": 1.93}, {"dissociative attachment": "e⁻ + PtOBr2 → PtOBr + Br⁻", "eV": {"ωB97M-V": -1.61, "PBE0-D3(BJ)": -1.39, "r²SCAN-D4": -1.33, "B2GP-PLYP-D3(BJ)": -1.36, "CCSD(T)": -1.64}, "agreement": "They agree on its sign, and span 0.31 eV (19% of ωB97M-V's).", "of_which_eV": {"zero-point": -0.03, "spin–orbit": -0.15}, "dissociation_energy_of_PtOBr2⁻_into_these_in_ωB97M-V_eV": 2.28}, {"ion pair": "e⁻ + PtOBr2 → PtOBr⁺ + Br⁻ + e⁻", "eV": {"ωB97M-V": 8.6, "PBE0-D3(BJ)": 8.71, "r²SCAN-D4": 8.75, "B2GP-PLYP-D3(BJ)": 8.72, "CCSD(T)": 8.58}, "agreement": "They agree on its sign, and span 0.17 eV (2% of ωB97M-V's).", "of_which_eV": {"zero-point": -0.02, "spin–orbit": -0.05}}]}], "notes": ["In ωB97M-V the lowest dissociative ionisation here is e⁻ + PtOBr2 → PtOBr⁺ + Br + 2 e⁻, at 11.83 eV. It's the lowest in the other methods too.", "In ωB97M-V the lowest dissociative attachment here is e⁻ + PtOBr2 → PtOBr⁻ + Br, at -1.96 eV. It's the lowest in the other methods too."]}, "structures": [{"species": "PtOBr2", "spin": "triplet", "⟨S²⟩_in_ωB97M-V": 2.01, "spins_relaxed": ["singlet", "triplet", "quintet"], "electronic_energies_of_other_low_spins_over_this_one_eV": {"singlet": {"ωB97M-V": 0.09, "PBE0-D3(BJ)": 0.08, "r²SCAN-D4": 0.09, "B2GP-PLYP-D3(BJ)": -0.18, "note": "This is a mixture of spins (⟨S²⟩ is 0.40 in ωB97M-V), so the pure singlet's gap may differ much."}}, "starts_relaxed": {"by the learned potential": 42, "by DFT": 15}, "in_ωB97X-D3(BJ)": {"parts": [{"part": "Pt", "count": 1, "Hirshfeld_charge_e": 0.49, "Hirshfeld_spin": 0.8}, {"part": "O", "count": 1, "distances_Å": {"Pt–O": 1.719}, "Hirshfeld_charge_e": -0.13, "Hirshfeld_spin": 0.97}, {"part": "Br", "count": 2, "distances_Å": {"Pt–Br": 2.358}, "Hirshfeld_charge_e": -0.18, "Hirshfeld_spin": 0.11}], "angles_degrees": {"Br–Pt–Br": [146], "Br–Pt–O": [107]}, "zero_point_energy_eV": 0.104, "harmonic_wavenumbers_cm⁻¹": "50 71 104 250 287 918", "atoms_Å": "Pt 0.000 0.000 0.000; O -0.491 0.594 -1.537; Br -1.852 0.185 1.447; Br 2.251 -0.664 -0.226"}}, {"species": "PtOBr2⁺", "spin": "doublet", "⟨S²⟩_in_ωB97M-V": 0.78, "spins_relaxed": ["doublet", "quartet", "sextet"], "electronic_energies_of_other_low_spins_over_this_one_eV": {"quartet": {"ωB97M-V": 0.55, "PBE0-D3(BJ)": 0.5, "r²SCAN-D4": 0.53, "B2GP-PLYP-D3(BJ)": 0.61}}, "starts_relaxed": {"by the learned potential": 44, "by DFT": 17}, "in_ωB97X-D3(BJ)": {"parts": [{"part": "Pt", "count": 1, "Hirshfeld_charge_e": 0.68, "Hirshfeld_spin": 0.36}, {"part": "O", "count": 1, "distances_Å": {"Pt–O": 1.686}, "Hirshfeld_charge_e": -0.04, "Hirshfeld_spin": 0.7}, {"part": "Br", "count": 2, "distances_Å": {"Pt–Br": 2.264}, "Hirshfeld_charge_e": 0.18, "Hirshfeld_spin": -0.03}], "angles_degrees": {"Br–Pt–Br": [115], "Br–Pt–O": [122, 123]}, "zero_point_energy_eV": 0.121, "harmonic_wavenumbers_cm⁻¹": "84 123 182 306 332 928", "atoms_Å": "Pt 0.000 0.000 0.000; O -1.141 -0.342 -1.194; Br 0.663 -1.536 1.525; Br 0.985 2.028 0.201"}}, {"species": "PtOBr2⁻", "spin": "doublet", "⟨S²⟩_in_ωB97M-V": 0.76, "spins_relaxed": ["doublet", "quartet"], "electronic_energies_of_other_low_spins_over_this_one_eV": {"quartet": {"ωB97M-V": 0.17, "PBE0-D3(BJ)": 0.12, "r²SCAN-D4": 0.04, "B2GP-PLYP-D3(BJ)": 0.12}}, "starts_relaxed": {"by the learned potential": 40, "by DFT": 18}, "in_ωB97X-D3(BJ)": {"parts": [{"part": "Pt", "count": 1, "Hirshfeld_charge_e": 0.19, "Hirshfeld_spin": 0.26}, {"part": "O", "count": 1, "distances_Å": {"Pt–O": 1.794}, "Hirshfeld_charge_e": -0.35, "Hirshfeld_spin": 0.68}, {"part": "Br", "count": 2, "distances_Å": {"Pt–Br": 2.421}, "Hirshfeld_charge_e": -0.42, "Hirshfeld_spin": 0.03}], "angles_degrees": {"Br–Pt–Br": [158], "Br–Pt–O": [101]}, "zero_point_energy_eV": 0.094, "harmonic_wavenumbers_cm⁻¹": "71 85 132 214 249 769", "atoms_Å": "Pt 0.000 0.000 0.000; O -0.525 0.596 -1.608; Br -2.024 0.308 1.292; Br 2.295 -0.611 -0.468"}}], "notes_on_the_results": {"doubts": ["The spin–orbit shift, which is only rough for a transition metal's ions, is 0.35 eV for e⁻ + PtOBr2 → PtOBr + Br⁺ + 2 e⁻ (and over 0.3 eV for 1 more threshold).", "The methods disagree on the spin of PtOBr2: the singlet is lower in B2GP-PLYP-D3(BJ), by up to 0.18 eV. The relaxed PtOBr2 is taken as the triplet in every method.", "The methods disagree on the spin of PtBr2⁺: the quartet is lower in PBE0-D3(BJ) and r²SCAN-D4, by up to 0.10 eV. The relaxed PtBr2⁺ is taken as the doublet in every method.", "The methods disagree on the spin of PtOBr: the quartet is lower in ωB97M-V, by up to 0.02 eV. The relaxed PtOBr is taken as the doublet in every method.", "In ωB97M-V, PtOBr is a mixture of spins (⟨S²⟩ is 0.93, against 0.75 for a pure doublet), and no energy is corrected for that.", "In ωB97M-V, PtOBr2⁺ at the neutral's structure is a mixture of spins (⟨S²⟩ is 1.08, against 0.75 for a pure doublet), and no energy is corrected for that.", "The run of PtOBr2⁺ at the neutral's structure with spin–orbit coupling didn't converge in its own spin, so its values lack that shift."]}, "run_times": ["search over shapes, conformers and spins, with the learned potential OrbMol-v2, 2 runs (3 to 4 atoms): 11 to 25 s each on 4 vCPUs (AMD EPYC).", "ωB97X-D3(BJ) relaxations of a neutral species, with its vibrations, and its single points in four functionals and with spin–orbit coupling, and its ions at that structure, its Hartree–Fock orbitals and its dipole in small fields, in PySCF (4 atoms): 1,487 s on 8 vCPUs (AMD EPYC).", "CCSD(T) in a quadruple-zeta basis, in PySCF, 6 runs (4 atoms): 828 to 1,417 s each on 16 vCPUs (AMD EPYC, Intel Xeon).", "search over the ions' shapes, conformers and spins, with the learned potential OrbMol-v2, 3 runs (3 to 4 atoms): 24 to 35 s each on 4 vCPUs (AMD EPYC).", "ωB97X-D3(BJ) relaxations of a cation, with its vibrations, and its single points in four functionals and with spin–orbit coupling, in PySCF (4 atoms): 1,144 s on 8 vCPUs (AMD EPYC).", "ωB97X-D3(BJ) relaxations of an anion, with its vibrations, and its single points in four functionals and with spin–orbit coupling, in PySCF (4 atoms): 1,519 s on 8 vCPUs (AMD EPYC).", "ωB97X-D3(BJ) relaxations of a neutral species, with its vibrations, and its single points in four functionals and with spin–orbit coupling, and its ions at that structure, its Hartree–Fock orbitals and its dipole in small fields, in PySCF, 4 runs (1 to 3 atoms): 18 to 1,218 s each on 4 vCPUs (AMD EPYC).", "CCSD(T) in a quadruple-zeta basis, in PySCF, 12 runs (3 atoms): 256 to 694 s each on 8 vCPUs (AMD EPYC).", "ωB97X-D3(BJ) relaxations of a cation, with its vibrations, and its single points in four functionals and with spin–orbit coupling, in PySCF, 4 runs (1 to 3 atoms): 7 to 1,161 s each on 4 vCPUs (AMD EPYC).", "ωB97X-D3(BJ) relaxations of an anion, with its vibrations, and its single points in four functionals and with spin–orbit coupling, in PySCF, 4 runs (1 to 3 atoms): 10 to 1,094 s each on 4 vCPUs (AMD EPYC).", "CCSD(T) in a quadruple-zeta basis, in PySCF, 6 runs (1 atoms): 5 to 16 s each on 4 vCPUs (AMD EPYC)."]}